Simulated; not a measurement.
{"formula": "CaNbO4", "space_group": "P-1", "property": "lattice thermal conductivity", "of": {"temperature_K": 300}, "method": {"name": "the phonons' Boltzmann equation by relaxation times, with three-phonon and isotope scattering, and wave-like tunnelling between branches, on forces from r²SCAN", "program": "The DFT code and phono3py 4.13, with our own scripts for the force constants", "known_error": "In our tests near 300 K, some in PBEsol, crystals that were too anharmonic for this method or had imaginary modes came out at 0.3 to 4 times the measured value."}, "notes": ["The crystal is taken as perfectly ordered, and any mixing of its elements on one kind of site, as in a solid solution, would usually lower the conductivity, and greatly if their masses differ widely.", "Wavevectors q are in the reciprocal axes of the conventional cell.", "The remaining notes are on the crystal's structure and ground state.", "In a wide-gap oxide of Ti, V, Nb, Ta, Mo or W, the gap in r²SCAN is typically 0 to 15% below the measured edge of absorption, by our tests."], "caution": "Some of these results are doubtful; see the notes after them.", "values": {"conductivity_W_per_m_K": null}, "structure": {"cell": {"a": 5.289, "b": 5.408, "c": 6.408, "alpha": 70.84, "beta": 78.31, "gamma": 83.44}, "sites": [["Ca", "2i", 0.2029, 0.4249, 0.235], ["Nb", "2i", 0.2723, 0.0827, 0.8496], ["O", "2i", 0.0158, 0.8058, 0.9269], ["O", "2i", 0.1766, 0.3476, 0.6175], ["O", "2i", 0.4873, 0.0544, 0.3848], ["O", "2i", 0.4966, 0.7532, 0.041]], "relaxed_in": "r²SCAN", "starting_structure": "a calculated one from the Alexandria database"}, "ground_state": {"method": "r²SCAN", "program": "dft", "energy_above_hull_meV_per_atom": 67, "magnetic_order": "none"}, "notes_on_the_results": {"notes": ["The conductivity isn't settled, since the fitted force constants give imaginary phonons, among them one of 5i cm⁻¹ at q = (0, 0, 1/6) (in the Brillouin zone of P-1), with 48% of its kinetic energy on Nb, 32% on O and 19% on Ca, which may be the fit's error or a real instability.", "With the imaginary modes simply left out, phono3py gives 4.7 W/(m K) at 300 K, as a mean over directions, with principal values from 3.5 to 5.7. That is by relaxation times and tunnelling, and without four-phonon scattering. It may be far off, and counts as no value. In our test in DFT, five real crystals with modes of up to 110i cm⁻¹ came out at 0.3 to 1.9 times their measured conductivities.", "A separate calculation of its harmonic spectrum, by frozen waves, found no imaginary mode at its own wavevectors."]}, "run_times": {"this_property": ["Drawing of randomly displaced supercells: 2 s on 4 vCPUs (Intel Xeon).", "r²SCAN single point, 38 runs: from 8 s (60 atoms, 6 k-points) to 15 s (60 atoms, 12 k-points) on 16 vCPUs (AMD EPYC), summing to 6.7 min.", "r²SCAN single point, 108 runs: from 8 s (36 atoms, 4 k-points) to 26 s (48 atoms, 2×2×2 k-mesh) on 4 vCPUs (AMD EPYC), summing to 31 min.", "r²SCAN DFPT permittivity and Born charges with their ground state (12 atoms, 60 k-points, further k-points of its own for the field's response): 11 s on 16 vCPUs (AMD EPYC).", "phono3py, harmonic phonons, after a fit of force constants to given forces (12 atoms, 729 q-points): 2.0 min on 16 vCPUs (AMD EPYC).", "phono3py, phonon Boltzmann transport by relaxation times with three-phonon scattering, after a fit of force constants to given forces (12 atoms, 729 q-points): 6.3 min on 16 vCPUs (AMD EPYC).", "Together these used 6.1 vCPU-hours."]}}